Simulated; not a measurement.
{"formula": "C18H6Mg3O12", "space_group": "R-3", "property": "refractive index and optical absorption", "method": {"name": "r²SCAN+rVV10 by independent particles, moved to HSE06's gap, without excitons, local fields, phonons or spin–orbit coupling", "program": "dft", "known_error": "In our tests on 54 crystals with direct gaps over 1.2 eV, it missed the refractive index measured below the gap by 3% on average, while Abbe numbers were about a quarter too high, and absorption near the edge was often only half the measured."}, "notes": ["Local fields, which are strong in a molecule or a molecular ion, would lower the index most along its bonds, and can halve the birefringence, though they hardly changed a carbonate's.", "Coordinates of k are in the reciprocal axes of the conventional cell.", "The remaining notes are on the crystal's structure and ground state.", "The gap in r²SCAN+rVV10 is typically 20 to 30% too narrow, by our tests."], "values": {"refractive_index_at_long_wavelengths": 1.84, "electronic_permittivity": 3.38, "refractive_index_at_589_nm": 1.89, "refractive_index_at_589_nm_by_polarisation": {"across c": 2.04, "along c": 1.56}, "birefringence_at_long_wavelengths": 0.429, "birefringence_at_589_nm": 0.485, "abbe_number": 21, "onset_of_direct_absorption_at_1_per_μm_eV": 4.4, "onset_above_band_gap_eV": 0.07, "onset_of_direct_absorption_at_10_per_μm_eV": 4.52, "direct_absorption_at_589_nm_per_μm": 0, "efficiency_of_an_ideal_solar_cell_0.5_μm_thick_by_direct_absorption_percent": 0.0}, "structure": {"cell": {"a": 8.488, "c": 17.841}, "sites": [["Mg", "3a", 0, 0, 0], ["Mg", "6c", 0, 0, 0.1619], ["H", "18f", 0.0038, 0.2934, 0.41], ["C", "18f", 0.0017, 0.1649, 0.4059], ["C", "18f", 0.0022, 0.1653, 0.5938], ["C", "18f", 0.0021, 0.3294, 0.9123], ["O", "18f", 0.0024, 0.2, 0.2197], ["O", "18f", 0.0034, 0.1815, 0.9233]], "relaxed_in": "r²SCAN+rVV10", "starting_structure": "a measured one from the Crystallography Open Database"}, "ground_state": {"method": "r²SCAN+rVV10", "program": "dft", "energy_above_hull_meV_per_atom": 174, "magnetic_order": "none"}, "notes_on_the_results": {"notes": ["Every transition is moved up by 0.81 eV, which makes the least direct gap 4.36 eV, as in HSE06. The band gap in HSE06 is 4.33 eV, and without phonons nothing is absorbed between the two.", "The transition across r²SCAN+rVV10's least direct gap, at the zone-boundary point k = (0, 0.5, 1), is forbidden or nearly so: its Kane energy 2|p|²/m is under 0.01 eV. The first transition at that point whose mean Kane energy is 1 eV or more lies 0.99 eV higher.", "Some polarisation reaches 1 per μm at 4.39 eV, and at 4.52 eV all of them do, a spread of 0.13 eV. By axis, it is first reached at 4.39 eV across c and 4.52 eV along c.", "Up to 11 eV, the mean ε₂, smoothed, has 5 peaks, of which the lowest in energy and the most prominent are 7.7 at 5.3 eV, 2.9 at 6.1 eV, 1.1 at 7.5 eV and 1.6 at 9.7 eV.", "The onsets share the error of HSE06's gap. In our tests on crystals other than halides to which it gave 4 to 6 eV, HSE06 missed 14 measured band gaps by 0.4 eV on average, nearly always too narrow, and 28 edges of absorption by as much, either way.", "The remaining notes are on the crystal's structure and ground state.", "The crystal's relaxation began in space group P-1 with 39 atoms in the primitive cell, and ended within 0.03 Å of the higher symmetry of space group R-3."]}, "run_times": {"this_property": ["HSE06 single point with band energies (39 atoms, 3×3×3 k-mesh, bands at 10 k-points): 46 s on 16 vCPUs (AMD EPYC).", "r²SCAN+rVV10 single point with independent-particle optics, 2 runs (39 atoms, 48 k-points): 26 s (1 k-point for the optics, 59 empty bands) and 10 min (92 empty bands) on 16 vCPUs (AMD EPYC).", "Together these used 3.1 vCPU-hours."]}}